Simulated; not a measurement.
{"formula": "Sr2CoWO6", "space_group": "C2/m", "property": "dielectric response", "method": {"name": "r²SCAN+U (U = 2.3 eV on Co and 3 eV on W) finite displacements for the vibrations and the Born charges, by forces and Berry phases, and HSE06 perturbation theory for the electronic permittivity, at 0 K, in its magnetic order", "program": "dft", "known_error": "In our tests of this method on magnetic insulators in which HSE06 gave a value, most of them with a U, the electronic permittivity was typically 5% from the measured one (12 crystals, whose mean errors reached 10%), and the static one typically 7% (15, many measured at room temperature, whose mean errors reached 21%)."}, "notes": ["Perturbation theory here doesn't take r²SCAN with spin, so the electronic permittivity is HSE06's, on the same structure.", "The indices and the reflectance, at normal incidence, hold well below the gap and above the vibrations, and the polarisability is by Clausius and Mossotti's relation. A single permittivity is a mean over directions, and the single index and the reflectance follow from the mean electronic permittivity. The principal indices are listed lowest first, and the birefringence is their spread.", "Tensors have x along a and y in the plane of a and b, and a Born tensor is that of the atom at its site's listed position, with a row for each direction of the field. An element's sites are numbered in the structure's order.", "The listed frequencies are harmonic, at Γ and transverse, with each degenerate set given once. Stability away from Γ wasn't calculated.", "The values leave out spin–orbit coupling.", "The remaining notes are on the crystal's structure and ground state.", "A measured crystal that otherwise matches it is reported with a distortion to a lower symmetry, which the calculated one lacks.", "In our tests on oxides, the gap in r²SCAN with a U missed measured ones by 0.5 eV on average, and was about as often too wide as too narrow.", "r²SCAN+U can choose the wrong magnetic order, or give one to a crystal that really has none.", "With a U, an order of the d orbitals can distort a crystal far more than it really does."], "values": {"static_permittivity": 21.1, "electronic_permittivity": 4.39, "ionic_permittivity": 16.8, "refractive_index": 2.09, "principal_refractive_indices": [2.088, 2.093, 2.101], "birefringence": 0.013, "reflectance_below_the_gap": 0.125, "electronic_polarisability_Å3_per_formula_unit": 15.8, "static_permittivity_tensor": [[19.0, 0, 2.0], [0, 23.0, 0], [2.0, 0, 21.4]], "electronic_permittivity_tensor": [[4.36, 0, -0.01], [0, 4.38, 0], [-0.01, 0, 4.41]], "born_charges_e": [{"site": "Sr", "mean": 2.57, "tensor": [[2.54, 0, -0.12], [0, 2.56, 0], [0.02, 0, 2.59]]}, {"site": "Co", "mean": 2.67, "tensor": [[2.63, 0, 0.17], [0, 2.59, 0], [-0.16, 0, 2.79]]}, {"site": "W", "mean": 7.46, "tensor": [[7.41, 0, -0.02], [0, 7.43, 0], [0.13, 0, 7.54]]}, {"site": "O1", "mean": -2.55, "tensor": [[-3.73, 0, -0.92], [0, -1.64, 0], [-0.98, 0, -2.28]]}, {"site": "O2", "mean": -2.54, "tensor": [[-1.92, -0.57, 0.48], [-0.53, -2.97, 1.08], [0.49, 1.08, -2.73]]}], "infrared_active_frequencies_cm-1": [123, 134, 154, 219, 233, 240, 242, 259, 290, 295, 311, 316, 606, 607, 623], "permittivity_that_each_adds": [2.89, 2.18, 1.02, 1.72, 0.09, 0.9, 0.83, 0.0, 0.36, 1.88, 1.45, 1.95, 0.53, 0.51, 0.45], "other_optical_frequencies_cm-1": [46, 63, 131, 135, 142, 189, 427, 442, 452, 589, 592, 843], "highest_polar_longitudinal_frequency_cm-1": 764}, "measured": ["Measured on Sr2CoWO6 (I4/m): highest zone-centre phonon 850 cm⁻¹ (powder, 295 K, unpolarised Raman scattering).", "Measured on Sr2CoWO6 (I4/m): static permittivity 21.2 (ceramic, at 7.72 GHz).", "Measured on Sr(Co0.5W0.5)O3 (alloy, I4/m): static permittivity 21 (ceramic, microwave frequency)."], "structure": {"cell": {"a": 9.717, "b": 5.596, "c": 5.647, "beta": 125.52}, "sites": [["Sr", "4i", 0.2512, 0, 0.7556], ["Co", "2a", 0, 0, 0], ["W", "2d", 0, 0.5, 0.5], ["O", "4i", 0.2608, 0, 0.3175], ["O", "8j", 0.03, 0.2595, 0.7683]], "relaxed_in": "r²SCAN+U (U = 2.3 eV on Co and 3 eV on W)", "starting_structure": "a calculated one from the Materials Project"}, "ground_state": {"method": "r²SCAN+U", "program": "dft", "energy_above_hull_meV_per_atom": 0, "magnetic_order": "antiferromagnetic"}, "notes_on_the_results": {"notes": ["Of the 16.8 that the ions add to the mean permittivity, 2.89 comes from the vibration at 123 cm⁻¹ (kinetic energy 64% Sr, 17% O and 16% W), 2.18 from that at 134 cm⁻¹ (65% Sr, 17% W and 13% O) and 1.95 from that at 316 cm⁻¹ (65% O and 32% W). The polar vibrations' mean frequency, weighted by what each adds and taken over inverse squares, is 185 cm⁻¹.", "The lowest optical vibration's kinetic energy is 94% O, and the highest one's 100% O.", "The structure's symmetry forbids piezoelectricity.", "For comparison, the crystal was relaxed again and calculated wholly in PBEsol, with a U of 3.32 eV on Co and 6.2 eV on W. Its volume there is 1.5% smaller. Its gap on the k-mesh is then 2.11 eV. That gives a mean electronic permittivity of 5.14 and a static one of 22.7, with the lowest vibration at 51 cm⁻¹. That relaxation, and any run in PBEsol with phonons or Berry phases, count in this record's times, but not in its values.", "The remaining notes are on the crystal's structure and ground state.", "The crystal's relaxation began in space group Fm-3m with 10 atoms in the primitive cell, and didn't keep that symmetry."]}, "run_times": {"this_property": ["r²SCAN+U finite-difference Γ-point phonons with their ground state (20 atoms, 64 k-points, spin-polarised): 5.0 min on 16 vCPUs (AMD EPYC).", "r²SCAN+U single point with Berry-phase polarisation, 19 runs (20 atoms, 108 k-points, spin-polarised): 14 to 56 s each on 16 vCPUs, summing to 10 min.", "HSE06 single point (20 atoms, 24 k-points, spin-polarised): 6.6 min on 16 vCPUs (Intel Xeon).", "HSE06 DFPT permittivity and Born charges with their ground state (20 atoms, 24 k-points, further k-points of its own for the field's response, spin-polarised): 10 min on 32 vCPUs (Intel Xeon).", "PBEsol+U single point, 4 runs (20 atoms, spin-polarised): from 9 s (24 k-points, light settings) to 23 s (32 k-points) on 4 vCPUs (AMD EPYC), summing to 62 s.", "PBEsol+U single point (20 atoms, 192 k-points, spin-polarised): 17 s on 16 vCPUs (AMD EPYC).", "PBEsol+U search for the lowest filling of the orbitals, 2 runs (20 atoms, 15 k-points, spin-polarised, light settings): 9 to 58 s each on 4 vCPUs (AMD EPYC).", "PBEsol+U relaxation (20 atoms, 32 k-points, spin-polarised, 5 steps): 15 s on 16 vCPUs (AMD EPYC).", "PBEsol+U single point with band energies, 3 runs (20 atoms, 192 k-points, spin-polarised): from 17 s (bands at 10 k-points) to 32 s (bands at 91 k-points) on 16 vCPUs (AMD EPYC), summing to 71 s.", "PBEsol+U DFPT Γ-point phonons, permittivity and Born charges with their ground state (20 atoms, 64 k-points, 128-point k-mesh for the field's response in a reduced basis, spin-polarised): 42 min on 16 vCPUs (Intel Xeon).", "Together these used 23 vCPU-hours."]}}